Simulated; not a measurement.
{"formula": "MgGaAlTe2Se2", "space_group": "C2", "property": "effective masses", "method": {"name": "r²SCAN+rVV10 without spin–orbit coupling or phonons, as the bare bands' conductivity masses, averaged over each edge's carriers at 300 K", "program": "The DFT code and BoltzTraP2 26.3.1", "known_error": "In our tests against HSE06 with spin–orbit coupling, r²SCAN's mean masses were 8% off for the electrons of 12 semiconductors and 13% off for the holes of nine, which were mostly too light."}, "notes": ["A carrier's mass is the harmonic mean over directions.", "The distance to the next band is the least at one k-point, among the states within 0.1 eV of the edge.", "Spin–orbit coupling on its heavy atoms can change the masses markedly.", "Coordinates of k are in the reciprocal axes of the conventional cell.", "The remaining notes are on the crystal's structure and ground state.", "The gap in r²SCAN+rVV10 is typically 20 to 30% too narrow, by our tests.", "With spin–orbit coupling a gap in r²SCAN+rVV10 is usually too narrow, so it needn't be nearer the real one than the gap without."], "values": {"electron_mass_mₑ": 0.35, "electron_masses_by_direction_mₑ": {"at 3° from a": 0.29, "along b": 0.35, "at 3° from the normal to the ab plane": 0.41}, "electron_density_of_states_mass_mₑ": 0.37, "effective_density_of_conduction_states_at_300_K_per_cm3": 5.6e+18, "conduction_bottom_at": "zone-boundary point k = (1, 0, −0.5)", "distance_to_the_next_conduction_band_eV": 0.63, "hole_mass_mₑ": 0.67, "hole_masses_by_direction_mₑ": {"at 2° from a": 0.26, "along b": 1.6, "at 2° from the normal to the ab plane": 20}, "hole_density_of_states_mass_mₑ": 1.7, "effective_density_of_valence_states_at_300_K_per_cm3": 5.5e+19, "valence_top_at": "Γ", "distance_to_the_next_valence_band_eV": 0.22}, "structure": {"cell": {"a": 8.348, "b": 11.104, "c": 5.912, "beta": 133.16}, "sites": [["Mg", "2a", 0, 0, 0], ["Ga", "2a", 0, 0.4888, 0], ["Al", "2b", 0, 0.7265, 0.5], ["Te", "4c", 0.2255, 0.3485, 0.4847], ["Se", "4c", 0.2275, 0.6212, 0.9876]], "relaxed_in": "r²SCAN+rVV10", "starting_structure": "a calculated one from the Open Quantum Materials Database"}, "ground_state": {"method": "r²SCAN+rVV10", "program": "dft", "energy_above_hull_meV_per_atom": 45, "magnetic_order": "none"}, "run_times": {"this_property": ["r²SCAN+rVV10 single point with band energies, 2 runs (7 atoms, 48 k-points): 24 s (bands at 25 k-points) and 44 s (bands at 75 k-points) on 4 vCPUs (Intel Xeon).", "r²SCAN+rVV10 single point with band energies, 4 runs (7 atoms, 48 k-points): from 15 s (bands at 262 k-points) to 33 s (bands at 320 k-points) on 16 vCPUs (Intel Xeon), summing to 91 s.", "BoltzTraP2, band interpolation and Boltzmann transport (7 atoms, 4 bands, 604 irreducible k-points): 35 s on 4 vCPUs (AMD EPYC).", "Together these used 31 vCPU-minutes."]}}